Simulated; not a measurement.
{"formula": "Ag2SnTe2S", "space_group": "Cmc2_1", "property": "point defect", "of": {"defect": "Ce on Ag's site"}, "method": {"name": "r²SCAN+rVV10 supercell at one k-point, searched from several starting structures in PBEsol, corrected for its size, and set against HSE06's band edges", "program": "VASP 6.6.1, with our DFT code for the band edges and the permittivity, and pydefect 0.10.1 for the correction", "known_error": "Levels of a 4f shell weren't checked against measurement, but in r²SCAN Eu's lay 1.1 and 2.9 eV nearer the valence band, in two crystals, than an empirical model of spectra puts them; formation energies were 0.5 eV off for Schottky and Frenkel pairs, nearly all in halides, and a like calculation of neutral oxygen vacancies was 0.8 eV off."}, "notes": ["Only the nearest neighbours are listed, so longer bonds may be left out.", "The remaining notes are on the crystal's structure and ground state.", "r²SCAN+rVV10 puts Cu's and Ag's filled d levels too high, so such a compound's gap is typically 0.6 to 1.1 eV too narrow, and can close."], "caution": "Some of these results are doubtful; see the notes after them.", "values": {"stable_charges": null, "transition_levels": null, "formation_energy_with_fermi_level_at_valence_band_top_eV": null, "formation_energy_with_fermi_level_in_mid_gap_eV": null}, "structure": {"cell": {"a": 13.343, "b": 7.507, "c": 7.085}, "sites": [["Ag", "8b", 0.1448, 0.1743, 0], ["Sn", "4a", 0, 0.3425, 0.4975], ["Te", "8b", 0.1694, 0.1762, 0.6142], ["S", "4a", 0, 0.3503, 0.1368]], "relaxed_in": "r²SCAN+rVV10", "starting_structure": "a calculated one from the Alexandria database"}, "ground_state": {"method": "r²SCAN+rVV10", "program": "our DFT code", "energy_above_hull_meV_per_atom": 72, "magnetic_order": "none"}, "notes_on_the_results": {"notes": ["Charges from +3 to −1 were calculated, in a supercell of 48 atoms whose images lie 10.3 Å apart. There, at one mean-value k-point, away from Γ, VASP relaxed 18 defect structures with PBEsol, and then, with r²SCAN+rVV10, the best at each charge that the defect held. A relaxation stops, often at its first step in the second functional, once it is predicted to gain under 4 meV more in the first or 8 meV in the second, and that gain is counted. One that runs out of steps may have up to 50 meV left. The size correction (after Kumagai and Oba) uses a static permittivity of 12.3 to 13.9 by axis, from our DFT code's perturbation theory with r²SCAN. That functional gives this crystal a direct gap of only 0.28 eV, so the permittivity is a rough one, from a coarse k-mesh that avoids the points of high symmetry.", "The band edges are HSE06's, by our DFT code, 0.6 eV apart. Aligned by the mean electrostatic potential, HSE06's valence-band top lies 0.30 eV below r²SCAN+rVV10's, and its conduction-band bottom 0.14 eV above r²SCAN+rVV10's, whose gap is 0.15 eV with the supercell's settings. These values leave out spin–orbit coupling, which narrows the ground state's gap by 0.04 eV. Unless it is said below, a deep level stays put while those edges move, so its depth changes by that edge's shift.", "The defect's levels aren't settled, since at a charge of +3, +2 and +1 a run didn't finish or didn't settle, and at a charge of 0 and −1 the whole cell rearranged. Started from the same rearrangement, the perfect supercell gains nothing that matters in PBEsol, so the rearrangement is the defect's own, and reaches too far for this cell.", "The study goes on without counting those runs of the defect, so none of the numbers below is settled. That leaves no calculated state at a charge of 0 and −1, though one there may be stable. It may lie far lower, so any formation energy below may be far too high, and any charge beyond those that were calculated is a guess. As the Fermi level rises through the gap, the defect's charge goes from +2 to +1, then 0. (+2/+1) isn't settled: at a charge of +1, a state that holds its electron may be missing. (+1/0) isn't settled: at a charge of +1, a state that holds its electron may be missing. It isn't known whether the defect can turn negative.", "At a charge of +2, with one unpaired electron and 94% of the atoms' spin on one Ce, it has 1 S at 2.82 Å and 4 Te at 3.08 to 3.29 Å, where Ag had 1 S at 2.53 Å and 3 Te at 2.75 to 2.84 Å, and lies 0.9 Å off the site.", "Formation energy, not settled: 2.29 eV with the Fermi level in mid-gap (1.70 eV at the valence-band top and 2.84 eV or less at the conduction-band bottom), under the conditions of growth that favour the defect most, with chemical potentials, counted from the elements at 0 K, of −5.46 eV for Ce and −0.12 eV for Ag, in equilibrium with elemental Te, solid Ag₂Te from the Materials Project, solid SnS₂ from the Materials Project, solid AgSnTe₂ (structure by analogy) and solid Ce₂SnS₅ from the Materials Project. These energies put the crystal 72 meV per atom above its competing phases of other formulas, so it is taken as level with them, which narrows the chemical potentials' range or fixes them.", "At a charge of +3, +2, +1 and −1 at least one starting structure didn't settle, or rearranged the whole cell, and is left out. Where Ce has a partly filled d or f shell, its levels are less sure, since r²SCAN misplaces such a shell. Spin–orbit coupling is left out, though it is strong in the f shell of Ce. Not every starting structure settled in the search for a distortion that traps an electron at a charge of +1, so a lower state at a charge of 0 may have been missed.", "These further numbers aren't settled. States at a charge of 0 and −1 aren't counted, since the whole cell rearranged. If they are counted, then by r²SCAN+rVV10's own states, at +3, +2, +1, 0 and −1, (+1/0) lies 0.33 eV inside the valence band, (+2/0) lies 0.18 eV above the valence-band top, (+2/+1) lies 0.09 eV inside the conduction band and the uncounted state at a charge of −1 misses being stable by 0.35 eV. The formation energy in mid-gap is then 2.06 eV, under the conditions of growth that favour the defect most."]}, "run_times": {"this_property": ["Our DFT code, r²SCAN single point, 2 runs (12 atoms): 15 s (36 k-points) and 29 s (120 k-points) on 4 vCPUs (AMD EPYC).", "Our DFT code, r²SCAN single point with band energies (12 atoms, 72 k-points, bands at 85 k-points): 23 s on 16 vCPUs (AMD EPYC).", "Our DFT code, r²SCAN single point with band energies, 2 runs (12 atoms, 72 k-points): 23 s (bands at 4 k-points) and 27 s (bands at 12 k-points) on 4 vCPUs (AMD EPYC).", "Our DFT code, HSE06 single point with band energies, 2 runs (12 atoms, 48 k-points): 3.9 min (bands at 3 k-points) and 4.5 min (bands at 4 k-points) on 16 vCPUs (AMD EPYC).", "Our DFT code, HSE06 single point (12 atoms, 48 k-points): 3.8 min on 16 vCPUs (AMD EPYC).", "Our DFT code, r²SCAN single point with band energies (12 atoms, 64 k-points, bands at 4 k-points): 20 s on 4 vCPUs (AMD EPYC).", "Our DFT code, r²SCAN DFPT permittivity and Born charges with their ground state (12 atoms, 3×3×3 k-mesh): 4.3 min on 16 vCPUs (AMD EPYC).", "Our DFT code, r²SCAN DFPT Γ-point phonons with their ground state (12 atoms, 3×3×3 k-mesh): 34 min on 16 vCPUs (AMD EPYC).", "pydefect, finite-size charge corrections, 13 runs: 2 to 3 s each on 4 vCPUs (AMD EPYC), summing to 37 s.", "Its runs, timed or not, include those on the perfect crystal, and any on an element, but not those behind its hull of competing phases."]}}